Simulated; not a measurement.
{"formula": "RbMgCl3", "space_group": "P6_3/mmc", "property": "relaxed structure and formation energy", "method": {"name": "r²SCAN+rVV10", "program": "dft", "known_error": "On compounds with a large volume per atom in our tests, it missed measured formation enthalpies by 0.06 eV per atom and volumes by 1.7% on average. Its competing phases and elements may have used any of our builds. Put on one zero, their energies agreed within 0.13 meV per atom in nine of ten, but about one magnetic run in fifty ended in another state."}, "notes": ["A learned potential took the relaxation's first steps, and DFT finished it. No distortion of lower symmetry was looked for, except any that an order of spins or orbitals brings, so the crystal may be unstable against one.", "The hull is built from a list of measured and predicted phases of these elements, in the same method. Most of those were relaxed by a learned potential and then loosely by DFT, which in a few left the potential's cell as it was.", "A label such as Rb1 counts that element's sites, in the structure's order.", "The formation energy is relative to bcc Rb, hcp Mg and Cl₂ molecules.", "The relaxed crystal is itself among the listed phases, one from the Materials Project.", "The gap of a halide in r²SCAN+rVV10 is typically 25 to 35% too narrow, by our tests."], "structure": {"cell": {"a": 7.036, "c": 11.773}, "sites": [["Rb", "2a", 0, 0, 0], ["Rb", "2c", "1/3", "2/3", 0.25], ["Mg", "4f", "1/3", "2/3", 0.6184], ["Cl", "6g", 0.5, 0, 0], ["Cl", "6h", 0.8274, 0.6548, 0.25]], "relaxed_in": "r²SCAN+rVV10", "before_relaxation": {"source": "a calculated one from the Materials Project", "space_group": "P6_3/mmc", "cell": {"a": 7.095, "c": 11.869}, "sites": [["Rb", "2a", 0, 0, 0], ["Rb", "2c", "1/3", "2/3", 0.25], ["Mg", "4f", "1/3", "2/3", 0.6182], ["Cl", "6g", 0.5, 0, 0], ["Cl", "6h", 0.8259, 0.6518, 0.25]]}}, "values": {"formation_energy_eV_per_atom": -2.307, "energy_above_hull_meV_per_atom": 0, "cohesive_energy_eV_per_atom": 3.62, "band_gap_eV": 5.82, "gap_is_direct": true, "least_direct_gap_eV": 5.82, "density_g_per_cm3": 2.84, "volume_Å3_per_atom": 25.24, "magnetic_order": "none", "dimensions_of_bonding": 3, "is_polar": false, "nearest_neighbours_Å": {"Mg–Cl": 2.46, "Rb–Cl": 3.52}, "neighbours": {"Rb1": "12 Cl (6 at 3.52 and 6 at 3.62 Å) [RbCl₁₂ cuboctahedron]", "Rb2": "12 Cl (6 at 3.52 and 6 at 3.58 Å) [RbCl₁₂ anticuboctahedron]", "Mg": "6 Cl (3 at 2.46 and 3 at 2.50 Å) [MgCl₆ octahedron, angles 86 to 92°]", "Cl1": "2 Mg at 2.46 Å (180° apart) and 4 Rb (2 at 3.52 and 2 at 3.58 Å)", "Cl2": "2 Mg at 2.50 Å (77° apart) and 4 Rb (2 at 3.52 and 2 at 3.62 Å)"}, "shortest_distances_of_other_pairs_Å": {"Mg–Mg": 3.1}, "lowest_mixture_of_other_formulas": [{"formula": "Rb4Mg3Cl10", "space_group": "I4/mmm", "share_of_atoms": 0.85, "formation_energy_eV_per_atom": -2.309, "structure_is_from": "Alexandria"}, {"formula": "MgCl2", "space_group": "R-3m", "share_of_atoms": 0.15, "formation_energy_eV_per_atom": -2.229, "structure_is_from": "the Materials Project"}], "energy_above_that_mixture_meV_per_atom": -10}, "measured": ["Measured on RbMgCl3 (6H, P63/mmc): density 2.77 g/cm³ (single crystal)."], "notes_on_the_results": {"notes": ["Through its 6 Cl, Mg shares a face with 1 Mg, and corners with 3 Mg (Mg–Cl–Mg 180°). That count leaves out Rb.", "Another structure of this formula, one built by analogy with a form of KMgCl₃, in space group Pm-3m, lies 1 meV per atom above the crystal, which counts as a tie, and its volume is about 2% smaller.", "No moments survive from a start with parallel spins.", "The band gap is direct, at Γ."]}, "run_times": {"relaxation_and_ground_state": ["r²SCAN+rVV10 single point, 2 runs (20 atoms): 22 s (108 k-points) and 24 s (32 k-points, spin-polarised) on 4 vCPUs (AMD EPYC).", "r²SCAN+rVV10 relaxation (20 atoms, 32 k-points, 5 steps): 10 s on 16 vCPUs (AMD EPYC).", "r²SCAN+rVV10 single point with band energies (20 atoms, 32 k-points, bands at 21 k-points): 8 s on 16 vCPUs (AMD EPYC).", "r²SCAN+rVV10 single point with band energies (20 atoms, 32 k-points, bands at 3 k-points): 13 s on 4 vCPUs (AMD EPYC).", "Together these used 8.7 vCPU-minutes."]}}